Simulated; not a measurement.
{"fragment": "CH3N", "formula": "CH3N", "covered_by": "Si*, 15 in the cell, or 13.5 a nm²", "face": "CoSi₂(111)", "about": "Part of a network of reactions for the thermal atomic layer deposition of CoSi2 on itself. The slab was cut from the crystal at rev-vdW-DF2's lattice (a = 5.349 Å), and is 10.7 Å thick, with its lowest 50% of atoms held and Si outermost. In rev-vdW-DF2 it had the lowest surface energy of 18 endings of 9 low-index faces that aren't polar, each in its smallest cell, at chemical potentials midway between those of the film's equilibria with its two neighbouring solids. In rev-vdW-DF2's tests of this slab with Cl, CO and an adatom, a finer k-mesh than the energies' moved an energy of adsorption by up to 0.02 eV (1.6%), a wider cell (where the site was the same) by 0.01 eV (1.2%), and more held layers by 0.09 eV (7.5%), where the percentages are of those energies' mean size.", "method": "Plane-wave PAW DFT in our DFT code. rev-vdW-DF2 made the structures and vibrations, from starts that learned potentials proposed, and r²SCAN+rVV10, optB88-vdW and RPBE are single points on those structures. optB88-vdW is close kin to rev-vdW-DF2, so their agreement shows little. RPBE has no dispersion, so it binds large fragments too weakly, to the slab and to each other. A star marks what is adsorbed. Energies are electronic, with no zero-point energy unless they say so. PET-MAD ran with D3 dispersion. The slab is Co36Si72, with its lowest 54 atoms held, in a cell of 1.12 nm² by 30 Å, with a dipole correction. Its k-mesh is 2×2 shifted for structures and 3×3 shifted for energies, which are extrapolated from a Gaussian smearing of 0.2 eV. Each energy had a search for lower electronic states. rev-vdW-DF2's also tested for a magnet, and the other methods have spin only where it found one. In a bond or a structure the slab's atoms are marked (s) and the layer's (l), and z is from the slab's highest atom under the layer alone. Atoms count as bonded within 1.22 times the sum of their covalent radii plus 0.1 Å, and hollows of different stacking aren't told apart. Wavenumbers are with the slab held still, so by the reduced mass the stretch of a bond to one of its atoms is too low, by up to about half where that atom is much the lighter. The layer is held still too, so the stretch of a heavy atom's bond to one of its light atoms can be several times too low. The layer serves as the surface. Its atoms stay near their places in the lowest arrangement found in which all touch the slab, and none of the slab's moves by over about 1.8 Å. Each energy is taken against that layer alone. Whatever the equation names is added to the whole layer. Whether such a layer would form, or last at a process's temperature, isn't tested here.", "the_layer_alone_in_rev-vdW-DF2": {"copies_by_their_bonds": {"Si to 1 Co and 3 Si": 9, "Si to 1 Si": 6}, "contacts_of_bonding_length_between_copies": {"Si–Si": 18}}, "known_errors": ["Against 9 binding energies of H, O and small molecules on Ru, Rh and Ir, derived from measurements, the mean absolute error was 0.33 eV (29% of the mean size) in rev-vdW-DF2, 0.49 (43%) in r²SCAN+rVV10, 0.33 (29%) in optB88-vdW and 0.29 (25%) in RPBE. In rev-vdW-DF2, all of them were too strong. RPBE's error is mostly that of NH₃ and two alkanes, which it binds too weakly or not at all. In rev-vdW-DF2, 7 differences between them of over 0.2 eV (0.61 on average) were 25% off, and 100% had the right sign. So rev-vdW-DF2 missed our pass mark (0.2 eV and 25%, with differences under 50% off and 85% right in sign). Trends between faces are barely tested. No measured case had a halogen, a precursor or a large ligand, or was on Mo or a compound.", "That check is of clean faces. Among spectators only two values were checked, water's binding among O on Ru and CO's barrier to burning among O on Rh (with 0.44 of a layer, against the measured 0.5), and the mean absolute error was 0.18 eV (20% of the mean size) in rev-vdW-DF2, 0.33 (37%) in r²SCAN+rVV10, 0.18 (21%) in optB88-vdW and 0.27 (30%) in RPBE. These are too few for a pass.", "A lower arrangement may exist. A fragment that is no step's reactant has seldom had such a start.", "Of 161 random states and tops on covered faces, a search twice as long from another seed found one lower by over 0.1 eV for 29 (18%), by 1.12 eV at most, and only a higher one for 25. It found one for 1 of the 2 that had none.", "In 14 random cases with no spin in the narrower cells, VASP's r²SCAN+rVV10 gave the saddles' heights over their two ends within 0.008 eV of this program's on average (1.0% of their mean size), and 0.04 eV at worst."], "search": "The learned potential PET-MAD relaxed 40 starts, and then 16 changes to the lowest. Another learned potential relaxed the lowest again, with more starts. DFT relaxed 2 of the proposed structures.", "reaction": "CH4(g) + NH3(g) → CH3N* + 2 H2(g)", "its_energy_eV": {"covered": {"rev-vdW-DF2": 0.21, "r²SCAN+rVV10": 0.13, "optB88-vdW": 0.18, "RPBE": 1.11, "range": "0.98 eV, 240% of their mean size (0.08 eV without RPBE)", "signs": "agree"}, "clean": {"rev-vdW-DF2": 1.09, "r²SCAN+rVV10": 1.2, "optB88-vdW": 1.03, "RPBE": 1.76}}, "rise_from_the_clean_face_eV": {"rev-vdW-DF2": -0.88, "r²SCAN+rVV10": -1.07, "optB88-vdW": -0.85, "RPBE": -0.65, "range": "0.42 eV, 49% of their mean size (0.22 eV without RPBE)", "signs": "agree"}, "in_rev-vdW-DF2": {"bonded": "N to 3 Si", "bonded_on_the_clean_face": "N to 1 Co and 1 Si", "bonds_to_the_slab_Å": {"N5–Si(l)": [1.91, 1.93], "N5–Si(s)": [1.99]}, "own_bonds_Å": {"C1–H2": 1.1, "C1–H3": 1.1, "C1–H4": 1.1, "C1–N5": 1.49}, "bader_charge_e": -1.48, "bader_charges_e": {"C1": 0.27, "H2": 0.03, "H3": 0.03, "H4": 0.02, "N5": -1.82}, "work_function_eV": {"the_layer_alone": 5.05, "with_it": 4.79}, "wavenumbers_cm-1": "147 194 246 331 393 453 955 1089 1104 1390 1417 1425 2918 2990 3001", "structure_Å": "C1 0.00 0.00 3.02; H2 -1.08 -0.23 2.98; H3 0.47 -0.61 3.81; H4 0.12 1.07 3.26; N5 0.65 -0.32 1.71; Si(s) 0.07 0.10 -0.15; Si(l) 2.16 0.82 1.35; Si(l) 0.40 -2.17 1.29"}, "doubts": ["Some of these results are doubtful; see the notes after them."], "notes_on_the_results": {"doubts": ["CH3N* moves distant atoms of the slab or the layer by up to 0.52 Å, so its energy may include a change of the face itself."]}, "run_times": ["a search for a fragment's layers with the learned potential PET-MAD (134 atoms): 4,875 s on 16 vCPUs (AMD EPYC).", "anneals by molecular dynamics, and relaxations with a learned potential, and not DFT (123 atoms): 109 s on one shared H100.", "relaxations with a learned potential, and not DFT, 2 runs (123 to 128 atoms): 1 to 18 s each on one shared H100.", "rev-vdW-DF2 relaxation of a slab in our DFT code, 7 runs (123 to 128 atoms): 67 to 638 s each on 16 vCPUs (AMD EPYC, Intel Xeon).", "rev-vdW-DF2 single point on a slab in our DFT code, with a search for lower electronic states, 4 runs (123 to 128 atoms): 30 to 459 s each on 16 vCPUs (AMD EPYC).", "a search for a fragment's poses with the learned potential PET-MAD (128 atoms): 336 s on 16 vCPUs (AMD EPYC).", "r²SCAN+rVV10 single point on a slab in our DFT code, with a search for lower electronic states, 2 runs (123 to 128 atoms): 273 to 426 s each on 16 vCPUs (Intel Xeon).", "optB88-vdW single point on a slab in our DFT code, with a search for lower electronic states, 2 runs (123 to 128 atoms): 76 to 222 s each on 16 vCPUs (AMD EPYC, Intel Xeon).", "RPBE single point on a slab in our DFT code, with a search for lower electronic states, 2 runs (123 to 128 atoms): 46 to 150 s each on 16 vCPUs (AMD EPYC, Intel Xeon).", "rev-vdW-DF2 force constants of an adsorbate by finite differences in our DFT code (128 atoms): 587 s on 16 vCPUs (AMD EPYC)."]}